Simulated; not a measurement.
{"material": "amorphous P₀.₈La₀.₂O₂.₃ on GaN", "family": "amorphous insulators on GaN and silicon carbide", "design": {"channel": "GaN", "host": "P", "guest": "La", "share": 0.2, "nitrogen": 0}, "what": "one cell of amorphous P₀.₈La₀.₂O₂.₃", "formula": "La6O69P24", "method": "Quenched from the melt with the learned potential PET-MAD, which also gave the vibrations, and relaxed with its cell in r²SCAN (our DFT code). The gap with vibrations is from one snapshot, so its difference from the gap at rest is noisy. A gap is at Γ. It passes over one filled level for every 20 anions, and up to as many empty ones that are spread over fewer than ten atoms. The optical permittivity is from r²SCAN in VASP.", "check_against_measurements": {"summary": "Barriers for holes were compared with 18 photoemission values from three groups, mostly of simple oxides on GaN. A change of insulator within one group's values was 0.63 eV off, against 1.03 eV for predicting no change, but among the metal oxides alone it was hardly better than predicting no change. Barriers for electrons failed the same check (1.6 eV off, no better than no change), and oxynitrides, the interface's own dipole and the other properties are unchecked.", "properties": {"barrier for holes": {"bar": "missed, with an error in a change of 0.63 eV, where 0.5 was allowed and predicting no change gives 1.03", "least_change_taken_as_resolved": "0.65 eV"}}, "failed": {"barrier for electrons": "an error in a change of 1.63 eV, against a bar of 0.50 and 1.60 for predicting no change"}}, "known_limit": "Against 12 measured cases on GaN and SiC, ten of this method's conduction edges were within about 0.8 eV, as often high as low. MgO's was about 3 eV too low, and that of an oxide of Al and Ti 1.5 eV too high. So a change in the barrier for electrons between insulators was no better than predicting none.", "caveats": ["By our own rule, a cell is partly crystallised if its cations' strongest Bragg peak is over half a perfect crystal's. Glassy ones have 0.15 to 0.4 of it, and some lie between.", "The hybrid's gaps of these glasses can miss those of real films by about 2 eV either way. Silica's is 9.9 eV against a measured 8.9 (Afanas'ev and Stesmans, 2000), and MgO's barriers on GaN are 2.3 eV for holes and 0.1 for electrons, against a measured 1.2 and 2.8 (Supardan and colleagues, 2019)."], "quench_ps": 14.4, "partly_crystallised": false, "density_g_cm3": 2.968, "optical_permittivity_zz": 2.365, "gap_ev": {"r2scan": 5.091, "hse06": 6.766, "dielectric_dependent_pbe0": 9.341, "dielectric_dependent_pbe0_with_vibrations": 8.831}, "cations": {"La": {"anions_around": 7.5, "median_bond_angstrom": 2.515}, "P": {"anions_around": 4.0, "median_bond_angstrom": 1.553}}, "largest_force_left_ev_angstrom": 0.363, "structure_from_learned_potential": {"lattice_angstrom": [[11.634, 0.0, 0.0], [0.0, 11.634, 0.0], [0.0, 0.0, 11.634]], "sites_fractional": [["La", 0.1035, 0.3027, 0.5649], ["P", 0.8907, 0.6545, 0.8599], ["La", 0.287, 0.3417, 0.0575], ["P", 0.4499, 0.1295, 0.0847], ["P", 0.0592, 0.3435, 0.2573], ["O", 0.2822, 0.7995, 0.4464], ["O", 0.9665, 0.3091, 0.1726], ["P", 0.6148, 0.1916, 0.527], ["O", 0.425, 0.4304, 0.3936], ["O", 0.4551, 0.2385, 0.7215], ["O", 0.9843, 0.5212, 0.069], ["O", 0.0715, 0.4944, 0.643], ["O", 0.1426, 0.1477, 0.0399], ["P", 0.0225, 0.9959, 0.5672], ["O", 0.2237, 0.9705, 0.1524], ["O", 0.794, 0.0152, 0.7752], ["O", 0.0587, 0.9968, 0.4295], ["O", 0.8908, 0.3751, 0.944], ["O", 0.2026, 0.95, 0.9596], ["O", 0.7962, 0.2012, 0.8883], ["O", 0.4391, 0.021, 0.7757], ["O", 0.8938, 0.8743, 0.3537], ["La", 0.8784, 0.7389, 0.5413], ["O", 0.9008, 0.7059, 0.7454], ["P", 0.3165, 0.7353, 0.568], ["O", 0.0493, 0.6855, 0.1864], ["P", 0.7246, 0.5866, 0.2846], ["P", 0.6486, 0.9788, 0.0848], ["O", 0.0369, 0.6421, 0.4881], ["O", 0.0276, 0.8778, 0.6151], ["O", 0.5892, 0.3325, 0.2852], ["O", 0.4409, 0.4566, 0.1782], ["O", 0.5696, 0.0792, 0.1346], ["O", 0.1874, 0.4804, 0.4677], ["O", 0.8866, 0.0129, 0.5211], ["P", 0.653, 0.5241, 0.8825], ["P", 0.661, 0.5421, 0.6337], ["O", 0.7812, 0.48, 0.2407], ["O", 0.3714, 0.4022, 0.8365], ["O", 0.5864, 0.868, 0.0707], ["P", 0.5129, 0.4342, 0.2837], ["O", 0.0148, 0.9667, 0.0807], ["O", 0.3424, 0.8034, 0.0562], ["O", 0.9794, 0.5484, 0.8619], ["P", 0.3811, 0.731, 0.3745], ["P", 0.0015, 0.4541, 0.9559], ["P", 0.9262, 0.9962, 0.3886], ["O", 0.6859, 0.3894, 0.8922], ["P", 0.3533, 0.3326, 0.732], ["O", 0.1977, 0.5368, 0.1063], ["O", 0.4783, 0.8022, 0.3276], ["P", 0.5058, 0.1158, 0.7324], ["O", 0.7115, 0.681, 0.1913], ["O", 0.7712, 0.4577, 0.6605], ["O", 0.9029, 0.291, 0.6388], ["O", 0.6776, 0.0283, 0.9592], ["O", 0.5879, 0.489, 0.5478], ["P", 0.0854, 0.5646, 0.1612], ["P", 0.727, 0.0875, 0.8507], ["O", 0.4648, 0.2112, 0.9871], ["O", 0.5836, 0.5522, 0.3035], ["O", 0.51, 0.2661, 0.4923], ["O", 0.7708, 0.638, 0.3934], ["O", 0.7059, 0.6614, 0.629], ["O", 0.3373, 0.6536, 0.2818], ["La", 0.4952, 0.6897, 0.1436], ["O", 0.7717, 0.5845, 0.8775], ["P", 0.1244, 0.5625, 0.5448], ["O", 0.5602, 0.0952, 0.6061], ["O", 0.7587, 0.9751, 0.1493], ["O", 0.7991, 0.3725, 0.4624], ["O", 0.376, 0.1757, 0.1776], ["O", 0.3873, 0.4013, 0.612], ["O", 0.07, 0.0983, 0.6245], ["O", 0.2412, 0.2742, 0.7152], ["O", 0.2182, 0.6507, 0.6024], ["O", 0.6184, 0.15, 0.8016], ["O", 0.8958, 0.09, 0.3094], ["P", 0.3964, 0.3407, 0.4893], ["La", 0.8898, 0.8112, 0.1508], ["La", 0.7939, 0.275, 0.2824], ["O", 0.6781, 0.1463, 0.4285], ["O", 0.3569, 0.8051, 0.6625], ["O", 0.2969, 0.2662, 0.4678], ["O", 0.1071, 0.3884, 0.9385], ["O", 0.5794, 0.5649, 0.9763], ["O", 0.7353, 0.2863, 0.077], ["O", 0.9008, 0.729, 0.9634], ["P", 0.3009, 0.9226, 0.05], ["P", 0.1277, 0.0234, 0.0587], ["O", 0.4004, 0.0102, 0.0311], ["P", 0.7745, 0.3129, 0.961], ["O", 0.0234, 0.3038, 0.3763], ["P", 0.8006, 0.3463, 0.5872], ["O", 0.598, 0.5301, 0.7621], ["O", 0.0541, 0.4853, 0.2648], ["O", 0.6887, 0.2643, 0.6134], ["O", 0.1804, 0.317, 0.2204], ["O", 0.4115, 0.6638, 0.4938]]}, "structure_after_r2scan": {"lattice_angstrom": [[11.282, -0.432, 0.304], [-0.432, 11.486, 0.663], [0.304, 0.663, 11.637]], "sites_fractional": [["La", 0.0784, 0.3005, 0.5784], ["P", 0.8967, 0.6903, 0.8456], ["La", 0.296, 0.3521, 0.0495], ["P", 0.4512, 0.1075, 0.1552], ["P", 0.0678, 0.3475, 0.2596], ["O", 0.2951, 0.8195, 0.4208], ["O", 0.9781, 0.3155, 0.1743], ["P", 0.5974, 0.1616, 0.5503], ["O", 0.4302, 0.3998, 0.4111], ["O", 0.3841, 0.1438, 0.7535], ["O", 0.0048, 0.5381, 0.0558], ["O", 0.0225, 0.5391, 0.6056], ["O", 0.1634, 0.1702, 0.0324], ["P", 0.0399, 0.9869, 0.543], ["O", 0.1938, 0.9695, 0.1509], ["O", 0.7736, 0.0582, 0.7667], ["O", 0.0733, 0.0329, 0.4052], ["O", 0.8922, 0.4018, 0.9377], ["O", 0.2157, 0.9792, 0.956], ["O", 0.7726, 0.2428, 0.8685], ["O", 0.4535, 0.9447, 0.8324], ["O", 0.9402, 0.8748, 0.3264], ["La", 0.9167, 0.7178, 0.5124], ["O", 0.8941, 0.7411, 0.7251], ["P", 0.3168, 0.7674, 0.5532], ["O", 0.0802, 0.699, 0.1597], ["P", 0.7325, 0.5815, 0.256], ["P", 0.6545, 0.9718, 0.0946], ["O", 0.0923, 0.6587, 0.4243], ["O", 0.0755, 0.8667, 0.5737], ["O", 0.5853, 0.3173, 0.2904], ["O", 0.4442, 0.4579, 0.1927], ["O", 0.5858, 0.0663, 0.153], ["O", 0.1995, 0.4743, 0.5017], ["O", 0.8983, 0.9678, 0.5055], ["P", 0.6473, 0.547, 0.8861], ["P", 0.6498, 0.5497, 0.6286], ["O", 0.7865, 0.4768, 0.2166], ["O", 0.3804, 0.3343, 0.8448], ["O", 0.5789, 0.8767, 0.052], ["P", 0.5164, 0.4214, 0.2936], ["O", 0.0017, 0.9947, 0.0483], ["O", 0.321, 0.8101, 0.07], ["O", 0.9877, 0.5876, 0.8471], ["P", 0.3994, 0.7468, 0.368], ["P", 0.0115, 0.4842, 0.9405], ["P", 0.9421, 0.9943, 0.369], ["O", 0.6732, 0.4131, 0.9171], ["P", 0.3345, 0.2729, 0.7491], ["O", 0.228, 0.555, 0.0868], ["O", 0.4978, 0.817, 0.2948], ["P", 0.4863, 0.0606, 0.7744], ["O", 0.7048, 0.6709, 0.1537], ["O", 0.7468, 0.4522, 0.6578], ["O", 0.87, 0.2874, 0.6331], ["O", 0.7204, 0.0531, 0.9831], ["O", 0.5539, 0.5024, 0.5658], ["P", 0.1105, 0.5788, 0.1416], ["P", 0.7161, 0.1121, 0.8582], ["O", 0.4528, 0.2267, 0.0877], ["O", 0.5978, 0.5371, 0.3147], ["O", 0.4797, 0.2008, 0.497], ["O", 0.806, 0.6483, 0.3361], ["O", 0.7201, 0.6625, 0.5894], ["O", 0.3509, 0.6477, 0.3062], ["La", 0.4807, 0.6879, 0.1323], ["O", 0.7717, 0.6118, 0.8875], ["P", 0.1325, 0.5786, 0.5241], ["O", 0.5505, 0.0608, 0.6482], ["O", 0.7537, 0.9374, 0.1665], ["O", 0.7725, 0.384, 0.4578], ["O", 0.393, 0.0809, 0.2696], ["O", 0.3967, 0.3345, 0.6266], ["O", 0.0588, 0.0844, 0.6136], ["O", 0.2045, 0.2575, 0.7373], ["O", 0.2203, 0.6633, 0.5938], ["O", 0.5802, 0.1377, 0.8402], ["O", 0.8851, 0.0875, 0.3012], ["P", 0.3845, 0.2948, 0.502], ["La", 0.8999, 0.8033, 0.1424], ["La", 0.7921, 0.2716, 0.2888], ["O", 0.6819, 0.1287, 0.4631], ["O", 0.3397, 0.8473, 0.6379], ["O", 0.2657, 0.2418, 0.4858], ["O", 0.1177, 0.4237, 0.916], ["O", 0.5562, 0.5797, 0.9684], ["O", 0.7436, 0.2751, 0.0802], ["O", 0.9183, 0.7614, 0.9418], ["P", 0.292, 0.9326, 0.0608], ["P", 0.1272, 0.0429, 0.0445], ["O", 0.401, 0.0221, 0.061], ["P", 0.7699, 0.3301, 0.9623], ["O", 0.0158, 0.3082, 0.3822], ["P", 0.7691, 0.3478, 0.5842], ["O", 0.6022, 0.5568, 0.7635], ["O", 0.0751, 0.4916, 0.2529], ["O", 0.6461, 0.2628, 0.6196], ["O", 0.1922, 0.3176, 0.2289], ["O", 0.4298, 0.7057, 0.5002]]}, "run_times": ["r²SCAN and HSE06 on the channel's crystal in our DFT code (4 atoms): 11 s on 16 vCPUs (Intel Xeon).", "melt, quench and vibrations of the glass with PET-MAD, 6 runs (99 atoms): 812 to 2,364 s each on 4 vCPUs (AMD EPYC, Intel Xeon).", "r²SCAN relaxation of the glass in our DFT code, 6 runs (99 atoms): 220 to 445 s each on 16 vCPUs (AMD EPYC).", "levels of the glass in our DFT code, once with HSE06 and twice with dielectric-dependent PBE0, 6 runs (99 atoms): 234 to 857 s each on 16 vCPUs (AMD EPYC, Intel Xeon).", "melt and quench of the insulator on the channel with PET-MAD, 10 runs (289 atoms): 645 to 1,765 s each on 16 vCPUs (AMD EPYC, Intel Xeon).", "r²SCAN relaxation of the stack in our DFT code, 10 runs (379 atoms): 532 to 1,893 s each on 16 vCPUs (AMD EPYC, Intel Xeon)."]}